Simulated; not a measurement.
{"title": "The resistivity that dilute Pd adds to Mo", "method": "Plane-wave PAW DFT in our DFT code, at 570 eV with a Fermi–Dirac smearing of 0.1 eV. In a small cell of 64 sites, r²SCAN relaxed each defect from one or more shaken starts with no symmetry, and the lowest end was searched for lower electronic and magnetic states in each functional but LAK, which is run without spin, and only where r²SCAN finds no moment. A moment that gains under 0.01 eV is dropped. That form, and up to two within 0.2 eV of it, were then relaxed with their symmetry held in a large cell of 216 sites at the crystal's own lattice, which chose between them. The resistivity is that of a lone defect in the infinite metal, to all orders in the large cell's self-consistent potential (on 4×4×4 k-points), and is averaged over its equivalent sites and orientations. One at.% is one defect for each 100 of the crystal's atoms. PBEsol, RPBE and LAK take the same structure, scaled to their own volume of the crystal. It's the cold, dilute limit, with no phonons, clusters or Kondo effect, and with no spin–orbit coupling unless that is named.", "our tests": "In our r²SCAN tests on about ten symmetric defects in six good metals, a denser mesh or a smearing of 0.04 eV changed the resistivity by at most 2%, and a cell of half the size by at most 4% (or 5% for one very weak scatterer). On 28 impurities' places, about twice as many fresh starts of the same kinds found nothing lower by more than about 0.01 eV, but other kinds of start often did. The functionals' spread is no bound on the error. Where H, B, C, N, O, F, P, S, Cl or Ar stands for a host atom, it was also searched from farther off that site. That found a lower form or pair at about one site in five, as their records say. Other guests had that search only in a few roomy hosts. About 600 of the searched sites also had a wider search in VASP, which led to a still lower form or pair at about 4% of them, so some of the rest probably have one too.", "lab check": "This method passed its lab check on elemental metals. The main method differed from the measured residual resistivities of 67 solutes and vacancies, in 12 elemental metals, by 30% on average, where our limit for passing is 35%. The 6 vacancies were off by a factor of 1.6 on average (5 too high), and the 12 solutes in cobalt by a factor of 1.6 on average (11 too low). The worst was a magnetic solute, too low by a factor of 4.9 in r²SCAN, but within a quarter in three other functionals. The main method differed from 6 less certain values, among them Ru's only two, by a factor of 2.3 on average. We found no measurement for Rh, Ir or a compound.", "host": {"formula": "Mo", "structure": "bcc", "space group": "Im-3m (229)", "a, b and c in r²SCAN, Å": [3.151, 3.151, 3.151]}, "defects": [{"defect": "Pd on the Mo site", "the added resistivity in the dilute limit, in µΩ·cm per at.%, as a mean over directions": {"r²SCAN": 6.81, "PBEsol": 6.69, "RPBE": 6.86, "LAK": 7.08}, "the methods' range, as % of their mean": 6, "that resistivity from the small cell, in r²SCAN": {"relaxed": 6.61, "with the host's atoms left on their sites": 5.77}, "the relaxed defect, in r²SCAN": {"nearest atoms' distances from it, Å (and those of their sites in the perfect crystal)": ["8 Mo at 2.78 (2.73)", "6 Mo at 3.10 (3.15)"], "largest move of a host atom, Å": 0.05, "swelling of the crystal at a fixed number of sites, Å³, from the stress": -0.6, "Bader charge, e": -0.87}, "search": {"starts": 1}}], "series": ["The resistivity of Pd in place of an atom in conductors for wiring", "The resistivity of foreign atoms on the Mo site of Mo"], "structures, in r²SCAN": {"crystal": {"primitive vectors, Å": [[-1.5755, 1.5755, 1.5755], [1.5755, -1.5755, 1.5755], [1.5755, 1.5755, -1.5755]], "atoms, Å": ["Mo 0 0 0"], "supercell, in primitive vectors": [[6, 0, 0], [0, 6, 0], [0, 0, 6]]}, "Pd on the Mo site": {"place in the crystal, Å": [0.0, 0.0, 0.0], "nearest atoms, from there": ["Pd 0 0 0", "Mo 1.605 1.605 -1.605", "Mo -1.605 -1.605 1.605", "Mo 1.605 -1.605 1.605", "Mo -1.605 1.605 -1.605", "Mo -1.605 1.605 1.605", "Mo 1.605 1.605 1.605", "Mo 1.605 -1.605 -1.605", "Mo -1.605 -1.605 -1.605", "Mo 3.097 0 0", "Mo -3.097 0 0", "Mo 0 3.097 0", "Mo 0 0 3.097", "Mo 0 -3.097 0", "Mo 0 0 -3.097", "Mo 0 -3.152 3.152", "Mo 0 3.152 -3.152", "Mo -3.152 0 3.152", "Mo 3.152 3.152 0", "Mo 3.152 0 3.152", "Mo -3.152 3.152 0", "Mo 0 3.152 3.152", "Mo 0 -3.152 -3.152", "Mo 3.152 0 -3.152", "Mo 3.152 -3.152 0", "Mo -3.152 0 -3.152", "Mo -3.152 -3.152 0"]}}, "run_times": ["r²SCAN relaxation of the perfect crystal in our DFT code (1 atoms): 5 s on 8 vCPUs (AMD EPYC).", "r²SCAN relaxations from several starts, without symmetry, in our DFT code (64 atoms): 573 s on 16 vCPUs (AMD EPYC).", "r²SCAN search for lower electronic states in our DFT code (64 atoms): 707 s on 16 vCPUs (AMD EPYC).", "PBEsol stresses of the perfect crystal, for its volume, in our DFT code (1 atoms): 10 s on 8 vCPUs (AMD EPYC).", "PBEsol search for lower electronic states in our DFT code (64 atoms): 341 s on 16 vCPUs (AMD EPYC).", "RPBE stresses of the perfect crystal, for its volume, in our DFT code (1 atoms): 6 s on 8 vCPUs (AMD EPYC).", "RPBE search for lower electronic states in our DFT code (64 atoms): 328 s on 16 vCPUs (AMD EPYC).", "r²SCAN relaxation in our DFT code (216 atoms): 121 s on 16 vCPUs (AMD EPYC).", "r²SCAN residual resistivity in our DFT code, 3 runs (64 to 216 atoms): 38 to 420 s each on 16 vCPUs (AMD EPYC, Intel Xeon).", "PBEsol residual resistivity in our DFT code (216 atoms): 278 s on 16 vCPUs (AMD EPYC).", "RPBE residual resistivity in our DFT code (216 atoms): 497 s on 16 vCPUs (Intel Xeon).", "LAK stresses of the perfect crystal, for its volume, in our DFT code (1 atoms): 7 s on 8 vCPUs (AMD EPYC).", "LAK residual resistivity in our DFT code, in which at least one calculation stopped for want of memory: 171 s on 16 vCPUs (AMD EPYC).", "LAK residual resistivity in our DFT code (216 atoms): 197 s on 32 vCPUs (AMD EPYC).", "r²SCAN single point on the perfect supercell in our DFT code, 2 runs (64 to 216 atoms): 11 to 58 s each on 16 vCPUs (AMD EPYC).", "PBEsol single point on the perfect supercell in our DFT code (216 atoms): 51 s on 16 vCPUs (AMD EPYC).", "RPBE single point on the perfect supercell in our DFT code (216 atoms): 58 s on 16 vCPUs (AMD EPYC).", "r²SCAN stresses of the perfect crystal, for its volume, in our DFT code (1 atoms): 6 s on 8 vCPUs (AMD EPYC)."]}